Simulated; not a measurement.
{"formula": "La3Zn8Ga3", "space_group": "C2/m", "property": "orbital make-up of the electronic states", "method": {"name": "r²SCAN, with Löwdin's projections of the states", "program": "our DFT code", "known_error": "In our tests on 61 crystals, our DFT code and VASP agreed within 0.05 eV on a centre and 1 point on a share nine times in ten, but another choice of orbitals often changes a share by 10 to 60% of itself, and typically moves a centre by 0.1 eV, or by 0.3 for an early metal's d and 0.7 for a metal's p."}, "notes": ["Our DFT code projects the states on free atoms' orbitals, made orthogonal by Löwdin's method, and our own script averages over energy, so counts and shares are approximate.", "A shell's centre is the mean energy of the middle 80% of its filled states, over all its element's atoms, and its marks are the means around their 10% and 90% points. Its count includes its share of the bonds, so a formally empty shell has one too.", "In our tests against measurement (in arXiv:1505.05245 and arXiv:2007.11150), r²SCAN put the d states of Zn and Cd 1.6 to 3.2 eV too high.", "Energies are from the Fermi level, and states are counted down to −12 eV, or −17 for La 5d, Zn 3d, Ga 4s and Ga 4p. A shell may have gaps between its marks, so its centre is a mean and needn't be a level. Weight in a distant band can pull a mark far out, and the centre too.", "Densities of states are of both spins, and are converged to about 5%, except beside narrow peaks and in dips. Those at the Fermi level are averaged over about 0.1 eV, so beside a steep edge they take in its tail.", "The rest of the states lies in shells that aren't named, such as most elements' outer s, or in no orbital, as between the atoms. Most metals' empty p shells aren't projected on, so their neighbours' counts and shares take in part of that weight.", "The d shell of La is wide enough to take in part of the neighbours' states, so its weight in the filled states and at the Fermi level can be too high.", "The f shell of La is empty in the free atom, so its count is mixed in from other states, and its weight in the filled states and at the Fermi level depends much on the projection."], "structure": {"cell": {"a": 16.177, "b": 4.448, "c": 9.299, "beta": 125.04}, "sites": [["La", "2a", 0, 0, 0], ["La", "4i", 0.3057, 0, 0.3044], ["Zn", "4i", 0.1429, 0, 0.8693], ["Zn", "4i", 0.1495, 0, 0.4228], ["Zn", "4i", 0.3397, 0, 0.9802], ["Zn", "4i", 0.4988, 0, 0.29], ["Ga", "2c", 0, 0, 0.5], ["Ga", "4i", 0.3435, 0, 0.7137]], "relaxed_in": "r²SCAN", "starting_structure": "a calculated one from the Alexandria database"}, "values": {"filled_shells": {"La 5d": {"electrons_per_atom": 2.7, "centre_eV": -2.31, "lower_mark_eV": -6.6, "upper_mark_eV": -0.3}, "La 4f": {"electrons_per_atom": 0.2, "centre_eV": -1.51, "lower_mark_eV": -5.1, "upper_mark_eV": -0.2}, "Zn 3d": {"electrons_per_atom": 9.9, "centre_eV": -7.48, "lower_mark_eV": -7.9, "upper_mark_eV": -7.0}, "Ga 4s": {"electrons_per_atom": 1.4, "centre_eV": -6.37, "lower_mark_eV": -8.5, "upper_mark_eV": -2.6}, "Ga 4p": {"electrons_per_atom": 2.9, "centre_eV": -2.35, "lower_mark_eV": -6.0, "upper_mark_eV": -0.6}}, "states_at_the_fermi_level_per_eV_per_atom": 0.38, "mean_states_per_eV_per_atom_in_ranges_from_the_fermi_level": {"−1.5 to 0 eV": 0.51, "−0.3 to 0 eV": 0.41, "0 to 0.3 eV": 0.35, "0 to 1.5 eV": 0.4}, "shares_at_the_fermi_level_percent": {"La 5d": 43, "Ga 4p": 16, "La 4f": 5, "Ga 4s": 2, "Zn 3d": 1, "the rest": 32}, "states_at_the_fermi_level_per_eV_per_atom_of_its_element": {"La 5d": 0.76, "La 4f": 0.094, "Zn 3d": 0.008, "Ga 4s": 0.03, "Ga 4p": 0.28}}, "ground_state": {"method": "r²SCAN", "program": "our DFT code", "energy_above_hull_meV_per_atom": 63, "magnetic_order": "none"}, "notes_on_the_results": {"notes": ["Within 1.5 eV of the Fermi level the density of states, per eV and atom and averaged over about 0.1 eV, is highest (0.62) at −1.25 eV. Within 1.5 eV of the Fermi level it is lowest (0.32) at +1.15 eV."]}, "run_times": {"this_property": ["Our DFT code, r²SCAN single point with density of states (14 atoms, 9×9×9 k-mesh, 16×16×16 k-mesh for the density of states): 4.5 min on 16 vCPUs (AMD EPYC)."]}}